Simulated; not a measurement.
{"formula": "Na3As", "space_group": "P6_3/mmc", "property": "large polarons", "method": {"name": "r²SCAN, by Fröhlich's model and Feynman's solution of it, from the band masses, the Born charges and the vibrations at Γ", "program": "dft", "known_error": "In our tests on six simple semiconductors and halides, the electrons' coupling lay within 20% of the value that follows from measurements in five (listed by Devreese, arXiv:cond-mat/0004497) and was half of it in CuCl (whose measured phonon we took from memory), and holes, edges of d or f bands and compounds of Pb, Bi or Po weren't tested."}, "notes": ["Spin–orbit coupling is left out. Where an edge is made of the levels of As, other than s levels, it can change that carrier's mass severalfold, and the other values change with the mass.", "Masses are in electron masses, at the polar phonons' energy from each band edge, and α is the Fröhlich coupling. The model leaves out short-range forces, which can trap a carrier whatever its α."], "caution": "Some of these results are doubtful; see the notes after them.", "values": {"electron_frohlich_coupling": 0.481, "electron_polaron_binding_meV": 11, "electron_polaron_mass_m_e": 0.11, "hole_frohlich_coupling": 1.9, "hole_polaron_binding_meV": 43, "hole_polaron_mass_m_e": 3.7, "mean_longitudinal_polar_phonon_meV": 22}, "structure": {"cell": {"a": 5.04, "c": 8.976}, "sites": [["Na", "2b", 0, 0, 0.25], ["Na", "4f", "1/3", "2/3", 0.5808], ["As", "2c", "1/3", "2/3", 0.25]], "relaxed_in": "r²SCAN", "starting_structure": "a calculated one from the Materials Project"}, "ground_state": {"method": "r²SCAN", "program": "dft", "energy_above_hull_meV_per_atom": 0, "magnetic_order": "none"}, "notes_on_the_results": {"notes": ["ε∞ is 7.25 and ε₀ is 13.0, and 1/ε∞ − 1/ε₀, as a mean over directions, is 0.0609. The longitudinal polar modes that screen most lie between 17 and 28 meV.", "Electrons, at Γ: the conductivity mass is 0.099, and α uses ⟨√m⟩² = 0.099. Summed over the polar modes, α is 0.48, and with a mean phonon of 22 meV the length √(ħ/2mω) is 42.1 Å. The polaron is bound by 10.5 meV, and its mass is 0.11.", "Holes, at Γ: the conductivity mass is 2.3, and α uses ⟨√m⟩² = 1.6, over 2 bands. Summed over the polar modes, α is 1.90, and with a mean phonon of 22 meV the length √(ħ/2mω) is 10.6 Å. The polaron is bound by 42.5 meV, and its mass is 3.7. With the band's anisotropy, the coupling is taken to add to the polaron's mass as α = 2.50 would in a round band. The bands' mixing, which is left out, would make the polaron heavier. By direction and band, the masses run from about 0.10 to 5.8 or more, so one mass stands for them only roughly.", "With so narrow a calculated gap, ε∞ and a light band's mass can be far off, and the polarons' values with them.", "The remaining notes are on the crystal's structure and ground state.", "At its size, the gap in r²SCAN is typically 20 to 40% too narrow, by our tests, and can be under half the real one."]}, "run_times": {"this_property": ["r²SCAN DFPT Γ-point phonons, permittivity and Born charges with their ground state (8 atoms, 320 k-points, further k-points of its own for the field's response): 54 s on 16 vCPUs (Intel Xeon).", "r²SCAN single point with band energies (8 atoms, 144 k-points, bands at 42 k-points): 13 s on 4 vCPUs (Intel Xeon).", "Together these used 15 vCPU-minutes."]}}